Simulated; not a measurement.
{"formula": "Ti2WCu", "space_group": "Fm-3m", "property": "relaxed structure and formation energy", "method": {"name": "r²SCAN", "program": "our DFT code", "known_error": "On alloys and other crystals with few anions or none in our tests, it missed measured formation enthalpies by 0.05 eV per atom and volumes by 1.5% on average. Its competing phases and elements may have used any of our builds. Put on one zero, their energies agreed within 0.13 meV per atom in nine of ten, but about one magnetic run in fifty ended in another state."}, "notes": ["A learned potential took the relaxation's first steps, and DFT finished it. No distortion of lower symmetry was looked for, except any that an order of spins or orbitals brings, so the crystal may be unstable against one.", "The values with spin–orbit coupling rest on a further run, with no atom moved. All the others leave it out. In our tests on six compounds, our DFT code and VASP differed by 0.01 eV per atom on average in the coupling's effect on the formation energy.", "The hull is built from a list of measured and predicted phases of these elements, in the same method. Most of those were relaxed by a learned potential and then loosely by DFT, which in a few left the potential's cell as it was.", "In our tests the cohesive energies of 22 transition metals missed by 0.4 eV per atom on average, and a compound carries its elements' errors in proportion.", "The states at the Fermi level are averaged over about 0.1 eV.", "The formation energy is relative to ω-Ti (lower in r²SCAN than its usual form), bcc W and fcc Cu.", "Our list of phases has no other structure of this formula, so none was compared."], "values": {"formation_energy_eV_per_atom": -0.008, "energy_above_hull_meV_per_atom": 102, "cohesive_energy_eV_per_atom": 5.32, "band_gap_eV": 0.0, "states_at_fermi_level_per_eV_per_atom": 0.72, "unenhanced_sommerfeld_coefficient_mJ_per_K2_per_mol_of_atoms": 1.71, "density_g_per_cm3": 9.52, "volume_Å3_per_atom": 14.97, "magnetic_order": "none", "formation_energy_with_spin_orbit_eV_per_atom": 0.007, "band_gap_with_spin_orbit_eV": 0.0, "states_at_fermi_level_with_spin_orbit_per_eV_per_atom": 0.77, "dimensions_of_bonding": 3, "is_polar": false, "nearest_neighbours_Å": {"Ti–Cu": 2.69, "Ti–W": 2.69}, "neighbours": {"Ti": "4 Cu at 2.69 Å, 4 W at 2.69 Å and 6 Ti at 3.10 Å", "W": "8 Ti at 2.69 Å and 6 Cu at 3.10 Å", "Cu": "8 Ti at 2.69 Å and 6 W at 3.10 Å"}, "lowest_mixture_of_other_formulas": [{"formula": "Ti2Cu", "space_group": "I4/mmm", "share_of_atoms": 0.562, "formation_energy_eV_per_atom": -0.117, "structure_is_from": "the Materials Project"}, {"formula": "TiW4", "space_group": "R-3m", "share_of_atoms": 0.312, "formation_energy_eV_per_atom": -0.085, "structure_is_from": "our own calculations"}, {"formula": "TiCu", "space_group": "P4/nmm", "share_of_atoms": 0.125, "formation_energy_eV_per_atom": -0.143, "structure_is_from": "the Materials Project"}], "energy_above_that_mixture_meV_per_atom": 102}, "structure": {"cell": {"a": 6.21}, "sites": [["Ti", "8c", 0.25, 0.25, 0.25], ["W", "4a", 0, 0, 0], ["Cu", "4b", 0.5, 0.5, 0.5]], "relaxed_in": "r²SCAN", "before_relaxation": {"source": "a calculated one from the Alexandria database", "space_group": "Fm-3m", "cell": {"a": 6.249}, "sites": [["Ti", "8c", 0.25, 0.25, 0.25], ["W", "4a", 0, 0, 0], ["Cu", "4b", 0.5, 0.5, 0.5]]}}, "notes_on_the_results": {"notes": ["No lower state came from starting with parallel or opposed spins."]}, "run_times": {"relaxation_and_ground_state": ["The learned potential PET-MAD, first guess at the structure, which DFT may not use (4 atoms): 14 s on 4 vCPUs (AMD EPYC).", "Our DFT code, r²SCAN single point, 15 runs: from 5 s (4 atoms, 8×8×8 k-mesh, light settings) to 32 s (8 atoms, 256 k-points, spin-polarised, light settings) on 4 vCPUs (Intel Xeon), summing to 3.0 min.", "Our DFT code, r²SCAN relaxation, 2 runs (4 atoms, 4 steps): 8 s (9×9×9 k-mesh) and 13 s (15×15×15 k-mesh) on 4 vCPUs (Intel Xeon).", "Our DFT code, r²SCAN single point with band energies (4 atoms, 9×9×9 k-mesh, bands at 132 k-points): 16 s on 4 vCPUs (Intel Xeon).", "Our DFT code, r²SCAN single point with density of states (4 atoms, 13×13×13 k-mesh): 10 s on 4 vCPUs (Intel Xeon).", "Our DFT code, r²SCAN+SOC single point with density of states (4 atoms, 13×13×13 k-mesh): 13 s on 16 vCPUs (Intel Xeon).", "Together these used 19 vCPU-minutes."]}}